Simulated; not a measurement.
{"material": "amorphous SiO₂/largely crystalline HfO₂ with an oxide layer of 50% Ga and 50% Mo", "family": "dipole layers between amorphous silica and largely crystalline hafnia", "design": {"dopant": "Ga", "codopant": "Mo", "share": 50}, "added_cations_1e14_per_cm2": {"Ga": 3.63, "Mo": 3.63}, "method": "Learned potentials made this structure. NEP89 quenched the two films, and PET-MAD relaxed them, and then, with every mass set to 25 u, melted the middle of the stack at 5000 K, held it at 3200 K for 4.5 ps, cooled it to 1400 K in 9 ps and then to 100 K, and relaxed it. r²SCAN at 500 eV (PAW, Γ point, dipole correction) then relaxed it for up to 12 steps, towards 0.12 eV/Å. Atoms tagged 0 stayed where the potentials put them, and those tagged 2 moved as one body. The undoped stacks' and crystalline oxides' values were calculated beforehand in the DFT code, with the same PAW files. A threshold shift is the vacuum step of a blank, which is the same stack with a layer of HfO₂, less this stack's.", "check_against_measurements": "This method missed its check: for six elements, differences between mean shifts were 0.32 V off, where 0.25 was allowed and predicting no change gives 0.44. That supports a large change's direction, and not its size. The other quantities are unchecked. No measured shift was compared for Ga. No measured shift was compared for Mo.", "limits": "There is no silicon channel, gate metal or fixed charge, and the layer was put at the interface by hand. The potentials have no explicit long-range electrostatics. PET-MAD's energies favour large dipoles more than r²SCAN's do, so it probably exaggerates differences between layers. The slab's free faces can set its gap. The melt's height is fixed by an assumed volume for each oxide, which the added thickness mostly repeats.", "note": "This is one small glass. Its step scatters from glass to glass by 0.6 to 1.2 V, depending on the layer, so only the mean of many is a prediction. A state's shares are as the DFT code divides it among the atoms, and another division would give other shares.", "zero_of_the_shifts": "The blank only adds HfO₂ to HfO₂, which should shift nothing, yet its vacuum step lies 0.26 ± 0.05 V from that of the stack with no layer, for an unknown cause. So the zero of these shifts is unsure by about that much, and those from the blank were mostly more negative than the measured ones.", "threshold_shift_of_all_cells_V": {"mean": -0.004, "standard_error": 0.075, "cells": 128, "mean_from_the_stack_with_no_layer": 0.261}, "r2SCAN": {"vacuum_step_hafnia_less_silica_eV": -2.276, "slab_gap_eV": 2.429, "highest_filled_state_shares": {"Si": 0.03, "O": 0.96, "Hf": 0.0, "Ga": 0.02, "Mo": 0.0}, "lowest_empty_state_shares": {"Si": 0.01, "O": 0.4, "Hf": 0.02, "Ga": 0.0, "Mo": 0.57}, "threshold_shift_V": 0.444, "largest_force_left_eV_per_angstrom": 0.584, "dopants": {"Ga": {"effective_coordination_number": 3.92, "oxygen_bond_angstrom": 1.83, "share_of_its_oxygens_on_Si": 0.56, "share_of_its_oxygens_on_Hf": 0.12}, "Mo": {"effective_coordination_number": 3.89, "oxygen_bond_angstrom": 1.777, "share_of_its_oxygens_on_Si": 0.06, "share_of_its_oxygens_on_Hf": 0.44}}, "Si_O_Si_bridges": 43, "oxygens_on_one_Si": 10, "O_O_bonds": 0}, "structure_from_the_learned_potentials": {"cell_angstrom": [10.5, 10.5, 30.0], "elements": "Si O O O O Si O Si O O O O O O O O Si O O O O Si Si O Si Si Si Si O O O O O O O O O Si O O O Si Si O O O Si O Si Si Si Si O O Si O O O O O O O Si Si O O Si Si O Si O O Hf O O O Hf O O Hf O Hf Hf Hf O O O Hf Hf Hf O O O O O O O O O O O Hf O Hf Hf O O O Hf Hf O Hf O Hf O O O O O Hf Hf O O O O O Hf O O O O Hf Hf O Hf O O O O O O O Hf Hf O O Ga Mo Ga O O O O O O O O O Mo Ga Mo O Ga O O O O O Mo O", "tags": "11111001100110100000000001110111011111111100100110011011011010110000000121211111112121121212121212212222112111111121222221222111221221112222122211111111111111111111111111", "positions_angstrom": [[1.876, 9.534, 11.425], [6.092, 3.534, 11.31], [9.07, 7.406, 12.794], [2.426, 8.099, 10.902], [4.167, 0.236, 10.443], [8.188, 0.898, 6.942], [1.486, 5.811, 5.293], [4.399, 0.395, 12.03], [2.314, 9.755, 17.095], [5.612, 6.841, 7.29], [10.018, 4.666, 8.553], [8.193, 3.284, 9.929], [0.768, 6.274, 20.761], [2.063, 1.444, 7.913], [8.7, 9.082, 10.588], [3.98, 1.221, 5.965], [5.26, 0.381, 6.535], [0.76, 6.857, 7.609], [5.217, 0.581, 8.136], [10.128, 4.132, 6.046], [8.543, 2.496, 7.269], [6.962, 6.324, 8.088], [1.515, 7.2, 6.202], [6.756, 0.891, 6.13], [4.861, 9.972, 9.244], [1.496, 6.748, 10.977], [9.119, 2.121, 10.613], [9.119, 2.405, 15.731], [9.312, 0.175, 5.968], [4.386, 1.915, 12.499], [7.907, 5.401, 11.616], [10.475, 7.23, 10.626], [3.102, 7.544, 6.416], [0.412, 9.294, 12.136], [5.874, 10.248, 12.389], [2.979, 10.152, 12.53], [6.252, 9.375, 9.816], [10.33, 3.359, 13.17], [1.636, 10.499, 10.143], [10.134, 1.455, 9.482], [6.584, 5.413, 9.396], [7.359, 0.387, 12.758], [1.259, 4.335, 6.007], [4.125, 8.691, 8.551], [1.774, 5.675, 9.795], [7.865, 5.227, 7.223], [2.407, 1.551, 6.283], [7.475, 5.899, 14.265], [8.516, 5.89, 13.039], [0.943, 5.465, 8.43], [9.067, 4.085, 7.302], [7.746, 9.15, 9.274], [9.702, 4.835, 13.401], [0.387, 9.993, 7.832], [9.709, 8.288, 11.589], [9.521, 2.326, 14.15], [1.448, 0.438, 5.587], [8.046, 1.194, 11.506], [3.891, 4.493, 12.163], [7.754, 7.709, 8.521], [10.106, 2.821, 11.668], [8.077, 10.421, 8.287], [7.188, 4.43, 10.55], [5.022, 3.432, 12.523], [0.643, 8.482, 5.65], [5.111, 9.277, 6.211], [0.287, 9.986, 6.209], [4.492, 8.036, 7.094], [2.027, 2.975, 5.549], [0.948, 0.635, 8.834], [1.867, 4.512, 7.51], [0.862, 10.483, 14.787], [8.432, 9.774, 23.168], [3.466, 6.288, 21.045], [4.551, 9.767, 24.654], [0.631, 7.577, 18.574], [10.192, 1.016, 20.507], [3.604, 1.042, 19.027], [6.04, 2.772, 20.885], [2.302, 6.253, 19.317], [5.372, 4.936, 16.451], [4.823, 8.045, 20.587], [0.597, 1.013, 24.265], [2.354, 9.941, 19.189], [7.317, 1.025, 22.885], [3.053, 4.974, 14.89], [6.408, 4.509, 19.101], [5.849, 1.02, 24.279], [7.351, 6.281, 19.32], [3.189, 6.258, 23.174], [3.478, 9.844, 20.998], [1.742, 9.76, 24.693], [10.41, 2.817, 16.639], [4.552, 6.262, 24.656], [5.957, 6.296, 20.835], [1.744, 6.258, 24.693], [10.482, 5.95, 16.604], [6.997, 6.274, 24.707], [1.747, 2.759, 24.692], [8.695, 6.293, 20.875], [4.602, 4.518, 22.691], [0.6, 8.011, 24.27], [4.598, 1.015, 22.693], [0.599, 4.511, 24.269], [2.34, 2.755, 19.227], [1.099, 1.095, 18.989], [4.554, 2.77, 24.648], [2.629, 8.284, 14.822], [7.462, 2.73, 19.421], [10.111, 8.005, 20.553], [3.571, 4.573, 19.18], [4.887, 1.034, 20.608], [6.306, 8.041, 19.078], [10.184, 4.494, 20.597], [9.844, 1.025, 22.681], [3.48, 2.738, 20.986], [9.849, 8.019, 22.686], [4.602, 8.01, 22.696], [9.802, 9.774, 24.639], [5.848, 4.52, 24.281], [8.435, 6.274, 23.174], [3.311, 8.064, 19.185], [7.32, 8.022, 22.888], [6.997, 2.772, 24.701], [6.994, 9.772, 24.698], [8.718, 9.72, 21.011], [4.928, 4.524, 20.633], [1.032, 4.498, 18.86], [2.071, 1.01, 22.877], [9.803, 6.269, 24.647], [8.73, 2.839, 21.016], [8.433, 2.775, 23.17], [3.188, 9.761, 23.176], [8.948, 4.4, 18.908], [7.405, 9.838, 19.384], [9.681, 8.646, 16.022], [9.846, 4.522, 22.685], [2.075, 8.009, 22.884], [7.319, 4.527, 22.89], [2.071, 4.51, 22.879], [0.786, 2.809, 20.74], [9.805, 2.77, 24.641], [5.85, 8.018, 24.283], [3.187, 2.762, 23.171], [2.91, 3.21, 17.15], [8.774, 1.043, 19.123], [9.5, 10.216, 14.841], [9.69, 7.418, 17.263], [6.718, 4.497, 15.128], [2.829, 6.162, 17.286], [6.319, 1.05, 19.101], [0.78, 9.648, 20.523], [6.005, 9.775, 20.855], [8.873, 8.303, 18.92], [5.64, 3.613, 13.991], [8.48, 9.903, 13.388], [8.724, 0.857, 16.049], [8.004, 3.539, 16.074], [2.462, 9.868, 15.326], [10.214, 4.335, 17.502], [5.884, 0.732, 15.661], [5.764, 2.081, 16.666], [2.417, 4.738, 13.11], [4.118, 0.298, 15.147], [8.1, 6.606, 17.336], [6.836, 1.208, 14.132], [1.38, 3.331, 13.512], [6.455, 9.943, 16.661], [3.59, 4.754, 16.518], [1.579, 6.162, 12.449]]}, "structure_after_r2SCAN": {"cell_angstrom": [10.5, 10.5, 30.0], "elements": "Si O O O O Si O Si O O O O O O O O Si O O O O Si Si O Si Si Si Si O O O O O O O O O Si O O O Si Si O O O Si O Si Si Si Si O O Si O O O O O O O Si Si O O Si Si O Si O O Hf O O O Hf O O Hf O Hf Hf Hf O O O Hf Hf Hf O O O O O O O O O O O Hf O Hf Hf O O O Hf Hf O Hf O Hf O O O O O Hf Hf O O O O O Hf O O O O Hf Hf O Hf O O O O O O O Hf Hf O O Ga Mo Ga O O O O O O O O O Mo Ga Mo O Ga O O O O O Mo O", "tags": "11111001100110100000000001110111011111111100100110011011011010110000000121211111112121121212121212212222112111111121222221222111221221112222122211111111111111111111111111", "positions_angstrom": [[1.864, 9.57, 11.416], [6.014, 3.485, 11.168], [8.962, 7.496, 12.69], [2.433, 8.16, 10.869], [4.154, 0.239, 10.445], [8.188, 0.898, 6.942], [1.486, 5.811, 5.293], [4.399, 0.45, 12.016], [2.299, 10.424, 16.734], [5.612, 6.841, 7.29], [10.018, 4.666, 8.553], [8.228, 3.38, 9.914], [0.858, 7.062, 20.41], [2.063, 1.444, 7.913], [8.709, 9.169, 10.552], [3.98, 1.221, 5.965], [5.26, 0.381, 6.535], [0.76, 6.857, 7.609], [5.217, 0.581, 8.136], [10.128, 4.132, 6.046], [8.543, 2.496, 7.269], [6.962, 6.324, 8.088], [1.515, 7.2, 6.202], [6.756, 0.891, 6.13], [4.861, 9.972, 9.244], [1.486, 6.818, 10.927], [9.153, 2.203, 10.563], [9.114, 2.696, 15.765], [9.312, 0.175, 5.968], [4.353, 1.96, 12.522], [7.751, 5.395, 11.662], [10.47, 7.303, 10.569], [3.102, 7.544, 6.416], [0.406, 9.324, 12.124], [5.894, 10.355, 12.357], [2.974, 10.192, 12.547], [6.247, 9.377, 9.827], [10.326, 3.499, 13.127], [1.63, 10.552, 10.164], [10.148, 1.497, 9.454], [6.553, 5.44, 9.389], [7.358, 0.54, 12.669], [1.259, 4.335, 6.007], [4.125, 8.691, 8.551], [1.768, 5.706, 9.791], [7.865, 5.227, 7.223], [2.407, 1.551, 6.283], [7.563, 5.969, 14.301], [8.479, 5.973, 12.986], [0.943, 5.465, 8.43], [9.067, 4.085, 7.302], [7.734, 9.159, 9.256], [9.739, 4.991, 13.256], [0.387, 9.993, 7.832], [9.696, 8.349, 11.535], [9.402, 2.567, 14.131], [1.448, 0.438, 5.587], [8.03, 1.304, 11.405], [3.789, 4.477, 11.985], [7.754, 7.709, 8.521], [10.138, 2.852, 11.661], [8.077, 10.421, 8.287], [7.137, 4.439, 10.522], [4.966, 3.495, 12.4], [0.643, 8.482, 5.65], [5.111, 9.277, 6.211], [0.287, 9.986, 6.209], [4.492, 8.036, 7.094], [2.027, 2.975, 5.549], [0.948, 0.635, 8.834], [1.867, 4.512, 7.51], [0.971, 11.02, 14.359], [8.53, 10.587, 22.781], [3.557, 7.066, 20.649], [4.649, 10.58, 24.267], [0.662, 8.256, 18.206], [10.23, 1.774, 20.131], [3.666, 1.829, 18.675], [6.13, 3.591, 20.482], [2.38, 7.039, 18.941], [5.389, 5.309, 16.291], [4.895, 8.858, 20.196], [0.695, 1.825, 23.878], [2.422, 10.734, 18.816], [7.415, 1.838, 22.498], [3.173, 5.438, 14.639], [6.512, 5.355, 18.742], [5.946, 1.833, 23.892], [7.425, 7.139, 18.96], [3.287, 7.071, 22.787], [3.568, 10.64, 20.626], [1.84, 10.573, 24.306], [10.392, 3.423, 16.422], [4.649, 7.074, 24.269], [6.042, 7.121, 20.486], [1.841, 7.07, 24.306], [10.563, 6.536, 16.226], [7.094, 7.086, 24.32], [1.844, 3.572, 24.305], [8.778, 7.08, 20.52], [4.699, 5.33, 22.304], [0.697, 8.824, 23.882], [4.695, 1.828, 22.306], [0.696, 5.323, 23.881], [2.38, 3.512, 18.938], [1.158, 1.873, 18.65], [4.652, 3.582, 24.261], [2.167, 8.518, 14.76], [7.552, 3.562, 18.985], [10.164, 8.784, 20.157], [3.678, 5.336, 18.755], [4.992, 1.856, 20.212], [6.32, 8.816, 18.686], [10.263, 5.287, 20.239], [9.942, 1.837, 22.294], [3.578, 3.556, 20.631], [9.946, 8.832, 22.299], [4.699, 8.823, 22.309], [9.899, 10.587, 24.252], [5.946, 5.333, 23.894], [8.532, 7.086, 22.787], [3.367, 8.852, 18.809], [7.417, 8.835, 22.501], [7.095, 3.584, 24.314], [7.092, 10.584, 24.311], [8.812, 10.529, 20.594], [5.032, 5.34, 20.237], [1.13, 5.271, 18.545], [2.168, 1.823, 22.49], [9.9, 7.081, 24.26], [8.799, 3.648, 20.629], [8.53, 3.587, 22.783], [3.285, 10.574, 22.788], [9.061, 5.172, 18.534], [7.443, 10.659, 18.849], [9.891, 9.141, 15.599], [9.944, 5.335, 22.298], [2.173, 8.822, 22.497], [7.417, 5.34, 22.503], [2.169, 5.322, 22.492], [0.85, 3.586, 20.409], [9.903, 3.583, 24.254], [5.948, 8.83, 23.896], [3.285, 3.575, 22.783], [2.757, 3.884, 16.871], [8.838, 1.858, 18.737], [9.623, 10.766, 14.58], [9.769, 8.008, 16.886], [6.65, 4.623, 15.064], [2.91, 6.888, 16.914], [6.376, 1.917, 18.667], [0.858, 10.399, 20.115], [6.094, 10.6, 20.383], [8.889, 8.996, 18.536], [5.634, 3.832, 13.814], [8.499, 10.122, 13.331], [9.043, 1.118, 16.092], [7.772, 3.553, 16.183], [2.417, 10.164, 14.968], [10.359, 4.995, 17.183], [5.79, 1.001, 15.47], [5.21, 2.395, 16.194], [2.402, 4.846, 13.023], [4.313, 0.079, 14.842], [8.138, 7.297, 16.952], [6.873, 1.428, 14.034], [1.36, 3.476, 13.547], [6.604, 10.59, 16.729], [3.601, 5.359, 16.316], [1.552, 6.276, 12.409]]}, "run_times": ["melt and quench of 2 cells with the learned potential PET-MAD, 64 runs (170 atoms): 2,516 to 6,238 s each on 4 vCPUs (AMD EPYC, Intel Xeon).", "r²SCAN relaxation, 128 runs (170 atoms): 104 to 777 s each on 16 vCPUs (AMD EPYC, Intel Xeon).", "HSE06 single point, 4 runs (170 atoms): 717 to 987 s each on 16 vCPUs (AMD EPYC, Intel Xeon)."]}